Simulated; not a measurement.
{"formula": "C6H12Cl2GeSe2", "space_group": "Cmc2_1", "property": "surface energy and band edges", "of": {"face": "(1 1 0)", "termination": "Cl, with Cl at 1.27 Å, Ge at 1.39 Å, H at 1.84 Å, CH2 at 2.91 Å, 2 H at 3.12 Å, H at 3.31 Å, C at 3.51 Å, CSe at 3.62 Å and H at 4.39 Å beneath it as cut"}, "method": {"name": "r²SCAN+rVV10 on a slab, with HSE06 for the band edges that are marked so", "program": "dft", "known_error": "In our tests on ten faces, ionisation energies were on average 0.4 eV off in HSE06 and 0.8 in r²SCAN, and up to 1.1 and 1.7 too low (MgO), and seven faces' affinities 0.3 and 0.4 eV off on average, and up to 0.9 and 1.2; the surface energy is untested."}, "notes": ["Layers, chains or molecules can stay where the learned potential left them, with forces under the limit, so the outer atoms' moves are unsure.", "The cut isn't flat, but goes round some atoms.", "The cut breaks 2.6 Ge–Se (2.83 Å) bonds per nm², for the two new faces together.", "The slab is bare and stoichiometric. A learned potential (PET-OMat) chose its cut and starting positions, from which r²SCAN+rVV10 relaxed it, with its middle held. A reconstruction may have been missed.", "The remaining notes are on the crystal's structure and ground state.", "The gap in r²SCAN+rVV10 is typically 20 to 30% too narrow, by our tests."], "values": {"surface_energy_J_per_m2": 0.26, "ionisation_energy_eV": 5.83, "electron_affinity_eV": 3.17, "ionisation_energy_hse06_eV": 6.16, "electron_affinity_hse06_eV": 2.88, "gap_at_face_eV": 2.67, "tensile_surface_stress_averaged_over_directions_N_per_m": 0.0, "outer_atoms_move_out_from_slab_middle_A": {"Cl": -0.08}}, "structure": {"cell": {"a": 8.985, "b": 11.466, "c": 10.561}, "sites": [["Ge", "4a", 0, 0.0764, -0.003], ["C", "4a", 0, 0.2236, 0.5844], ["C", "4a", 0, 0.4255, 0.2939], ["C", "8b", 0.1446, 0.3796, 0.3491], ["C", "8b", 0.1447, 0.2846, 0.6169], ["H", "4a", 0, 0.1423, 0.6398], ["H", "4a", 0, 0.1959, 0.4852], ["H", "4a", 0, 0.4017, 0.1932], ["H", "4a", 0, 0.4791, 0.7974], ["H", "8b", 0.1504, 0.2845, 0.3481], ["H", "8b", 0.1475, 0.3112, 0.716], ["H", "8b", 0.2394, 0.2274, 0.5983], ["H", "8b", 0.2389, 0.413, 0.2948], ["Se", "8b", 0.1866, 0.4297, 0.5239], ["Cl", "4a", 0, 0.0931, 0.2169], ["Cl", "4a", 0, 0.2727, 0.9522]], "relaxed_in": "r²SCAN+rVV10", "starting_structure": "a measured one from the Crystallography Open Database", "slab": {"atoms": 138, "thickness_A": 21.2, "surface_cell": {"a": 7.28, "b": 10.56, "gamma": 90.0}}}, "ground_state": {"method": "r²SCAN+rVV10", "program": "dft", "energy_above_hull_meV_per_atom": 98, "magnetic_order": "none"}, "notes_on_the_results": {"notes": ["Another cut of this face gives 0.17 J/m²."]}, "run_times": {"this_property": ["The learned potential PET-OMat, first guess at the structure, which DFT may not use (46 atoms): 21 s on 4 vCPUs (Intel Xeon).", "The learned potential PET-OMat, screening and relaxations of candidate slabs, 7 runs: from 7 s (at most 128 atoms) to 14 min (at most 200 atoms, 8 faces) on 16 vCPUs, summing to 40 min.", "r²SCAN+rVV10 relaxation in a fixed cell, 6 runs (cell with vacuum): from 49 s (138 atoms, 4 k-points, 7 steps) to 2.5 min (138 atoms, 6 k-points, 10 steps) on 16 vCPUs, summing to 8.8 min.", "r²SCAN+rVV10 single point, 20 runs: from 9 s (46 atoms, 3×3×3 k-mesh) to 3.2 min (138 atoms, 64 k-points, cell with vacuum) on 16 vCPUs, summing to 13 min.", "r²SCAN+rVV10 single point with band energies, 4 runs: from 10 s (46 atoms, 24 k-points, bands at 1 k-point) to 93 s (138 atoms, 6 k-points, bands at 14 k-points, cell with vacuum) on 16 vCPUs, summing to 4.2 min.", "r²SCAN+rVV10 single point with band energies (46 atoms, 16 k-points, bands at 1 k-point): 21 s on 4 vCPUs (AMD EPYC).", "HSE06 single point with band energies (46 atoms, 24 k-points, bands at 2 k-points): 49 s on 32 vCPUs (Intel Xeon).", "HSE06 single point, 3 runs (92 atoms, 4 k-points, cell with vacuum): 78 s to 1.9 min each on 16 vCPUs (AMD EPYC), summing to 4.6 min.", "Together these used 19 vCPU-hours.", "These runs were for 7 cuts of its faces together."]}}